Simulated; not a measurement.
{"material": "amorphous Ba₀.₇Hf₀.₃O₀.₇₉N₀.₃₄ on 4H-SiC", "family": "amorphous insulators on GaN and silicon carbide", "design": {"channel": "4H-SiC", "host": "Ba", "guest": "Hf", "share": 0.3, "nitrogen": 0.3}, "what": "one periodic stack of amorphous Ba₀.₇Hf₀.₃O₀.₇₉N₀.₃₄ and 4H-SiC(0001), with two interfaces", "formula": "Ba30Hf13C120H24N18O41Si120", "method": "Quenched from the melt with the learned potential PET-MAD, and partly relaxed in r²SCAN with the channel's inner planes held. The barriers use this stack's line-up, HSE06 edges for the channel, and dielectric-dependent PBE0 edges for the vibrating glass. The channel is two mirrored halves, whose backs are capped with hydrogen and face each other across a gap.", "check_against_measurements": {"summary": "Barriers for holes were compared with 18 photoemission values from three groups, mostly of simple oxides on GaN. A change of insulator within one group's values was 0.63 eV off, against 1.03 eV for predicting no change, but among the metal oxides alone it was hardly better than predicting no change. Barriers for electrons failed the same check (1.6 eV off, no better than no change), and oxynitrides, the interface's own dipole and the other properties are unchecked.", "properties": {"barrier for holes": {"bar": "missed, with an error in a change of 0.63 eV, where 0.5 was allowed and predicting no change gives 1.03", "least_change_taken_as_resolved": "0.65 eV"}}, "failed": {"barrier for electrons": "an error in a change of 1.63 eV, against a bar of 0.50 and 1.60 for predicting no change"}}, "known_limit": "Against 12 measured cases on GaN and SiC, ten of this method's conduction edges were within about 0.8 eV, as often high as low. MgO's was about 3 eV too low, and that of an oxide of Al and Ti 1.5 eV too high. So a change in the barrier for electrons between insulators was no better than predicting none.", "caveats": ["By our own rule, a cell is partly crystallised if its cations' strongest Bragg peak is over half a perfect crystal's. Glassy ones have 0.15 to 0.4 of it, and some lie between.", "The hybrid's gaps of these glasses can miss those of real films by about 2 eV either way. Silica's is 9.9 eV against a measured 8.9 (Afanas'ev and Stesmans, 2000), and MgO's barriers on GaN are 2.3 eV for holes and 0.1 for electrons, against a measured 1.2 and 2.8 (Supardan and colleagues, 2019)."], "quench_ps": 13.8, "partly_crystallised": false, "strongest_bragg_peak_of_the_cations": 0.327, "barriers_ev": {"electrons": -0.19, "holes": 0.228}, "r2scan_gap_at_one_k_point_ev": 0.136, "largest_force_left_ev_angstrom": 0.484, "structure_from_learned_potential": {"lattice_angstrom": [[9.228, 5.328, 0.0], [-9.228, 5.328, 0.0], [0.0, 0.0, 51.432]], "sites_fractional": [["Si", 0.9763, 0.4788, 0.5299], ["Si", 0.1689, 0.8336, 0.5351], ["Si", 0.0009, 0.0054, 0.527], ["Si", 0.1635, 0.3374, 0.5336], ["Si", 0.3372, 0.6693, 0.5341], ["Si", 0.3299, 0.16, 0.5351], ["Si", 0.5026, 0.5017, 0.5378], ["Si", 0.6676, 0.8374, 0.5361], ["Si", 0.5012, 0.0081, 0.5337], ["Si", 0.6845, 0.3294, 0.5312], ["Si", 0.8301, 0.6614, 0.5337], ["Si", 0.8343, 0.192, 0.5309], ["C", 0.1586, 0.6589, 0.5234], ["C", 0.3291, 0.9971, 0.5205], ["C", 0.1697, 0.1717, 0.5209], ["C", 0.3359, 0.5002, 0.5222], ["C", 0.5008, 0.8371, 0.5216], ["C", 0.505, 0.3317, 0.5248], ["C", 0.6668, 0.6686, 0.5223], ["C", 0.8337, 0.0105, 0.5229], ["C", 0.6634, 0.1625, 0.5173], ["C", 0.8299, 0.504, 0.5176], ["C", 0.9992, 0.8344, 0.5222], ["C", 0.0051, 0.3347, 0.5174], ["Si", 0.1656, 0.6653, 0.4848], ["Si", 0.3328, 0.9995, 0.4843], ["Si", 0.1679, 0.1681, 0.4837], ["Si", 0.3347, 0.5006, 0.4849], ["Si", 0.5002, 0.8337, 0.4848], ["Si", 0.5014, 0.3333, 0.4854], ["Si", 0.6653, 0.6661, 0.4851], ["Si", 0.8323, 0.0018, 0.4841], ["Si", 0.6657, 0.1656, 0.4823], ["Si", 0.8322, 0.5007, 0.4824], ["Si", 0.0001, 0.8332, 0.484], ["Si", 0.0011, 0.3337, 0.4822], ["C", 0.1667, 0.5, 0.4717], ["C", 0.3333, 0.8333, 0.4717], ["C", 0.1667, 1.0, 0.4717], ["C", 0.3333, 0.3333, 0.4717], ["C", 0.5, 0.6667, 0.4717], ["C", 0.5, 0.1667, 0.4717], ["C", 0.6667, 0.5, 0.4717], ["C", 0.8333, 0.8333, 0.4717], ["C", 0.6667, 1.0, 0.4717], ["C", 0.8333, 0.3333, 0.4717], ["C", 0.0, 0.6667, 0.4717], ["C", 0.0, 0.1667, 0.4717], ["Si", 0.1667, 0.5, 0.4349], ["Si", 0.3333, 0.8333, 0.4349], ["Si", 0.1667, 1.0, 0.4349], ["Si", 0.3333, 0.3333, 0.4349], ["Si", 0.5, 0.6667, 0.4349], ["Si", 0.5, 0.1667, 0.4349], ["Si", 0.6667, 0.5, 0.4349], ["Si", 0.8333, 0.8333, 0.4349], ["Si", 0.6667, 1.0, 0.4349], ["Si", 0.8333, 0.3333, 0.4349], ["Si", 0.0, 0.6667, 0.4349], ["Si", 0.0, 0.1667, 0.4349], ["C", 0.1667, 0.6667, 0.4226], ["C", 0.3333, 0.0, 0.4226], ["C", 0.1667, 0.1667, 0.4226], ["C", 0.3333, 0.5, 0.4226], ["C", 0.5, 0.8333, 0.4226], ["C", 0.5, 0.3333, 0.4226], ["C", 0.6667, 0.6667, 0.4226], ["C", 0.8333, 0.0, 0.4226], ["C", 0.6667, 0.1667, 0.4226], ["C", 0.8333, 0.5, 0.4226], ["C", 0.0, 0.8333, 0.4226], ["C", 0.0, 0.3333, 0.4226], ["Si", 0.1667, 0.6667, 0.3859], ["Si", 0.3333, 0.0, 0.3859], ["Si", 0.1667, 0.1667, 0.3859], ["Si", 0.3333, 0.5, 0.3859], ["Si", 0.5, 0.8333, 0.3859], ["Si", 0.5, 0.3333, 0.3859], ["Si", 0.6667, 0.6667, 0.3859], ["Si", 0.8333, 0.0, 0.3859], ["Si", 0.6667, 0.1667, 0.3859], ["Si", 0.8333, 0.5, 0.3859], ["Si", 0.0, 0.8333, 0.3859], ["Si", 0.0, 0.3333, 0.3859], ["C", 1.0, 0.5, 0.3738], ["C", 0.1667, 0.8333, 0.3738], ["C", 0.0, 0.0, 0.3738], ["C", 0.1667, 0.3333, 0.3738], ["C", 0.3333, 0.6667, 0.3738], ["C", 0.3333, 0.1667, 0.3738], ["C", 0.5, 0.5, 0.3738], ["C", 0.6667, 0.8333, 0.3738], ["C", 0.5, 1.0, 0.3738], ["C", 0.6667, 0.3333, 0.3738], ["C", 0.8333, 0.6667, 0.3738], ["C", 0.8333, 0.1667, 0.3738], ["Si", 1.0, 0.5, 0.337], ["Si", 0.1667, 0.8333, 0.337], ["Si", 0.0, 0.0, 0.337], ["Si", 0.1667, 0.3333, 0.337], ["Si", 0.3333, 0.6667, 0.337], ["Si", 0.3333, 0.1667, 0.337], ["Si", 0.5, 0.5, 0.337], ["Si", 0.6667, 0.8333, 0.337], ["Si", 0.5, 1.0, 0.337], ["Si", 0.6667, 0.3333, 0.337], ["Si", 0.8333, 0.6667, 0.337], ["Si", 0.8333, 0.1667, 0.337], ["C", 0.1667, 0.6667, 0.3247], ["C", 0.3333, 0.0, 0.3247], ["C", 0.1667, 0.1667, 0.3247], ["C", 0.3333, 0.5, 0.3247], ["C", 0.5, 0.8333, 0.3247], ["C", 0.5, 0.3333, 0.3247], ["C", 0.6667, 0.6667, 0.3247], ["C", 0.8333, 0.0, 0.3247], ["C", 0.6667, 0.1667, 0.3247], ["C", 0.8333, 0.5, 0.3247], ["C", 0.0, 0.8333, 0.3247], ["C", 0.0, 0.3333, 0.3247], ["H", 0.1667, 0.6667, 0.3039], ["H", 0.3333, 0.0, 0.3039], ["H", 0.1667, 0.1667, 0.3039], ["H", 0.3333, 0.5, 0.3039], ["H", 0.5, 0.8333, 0.3039], ["H", 0.5, 0.3333, 0.3039], ["H", 0.6667, 0.6667, 0.3039], ["H", 0.8333, 0.0, 0.3039], ["H", 0.6667, 0.1667, 0.3039], ["H", 0.8333, 0.5, 0.3039], ["H", 0.0, 0.8333, 0.3039], ["H", 0.0, 0.3333, 0.3039], ["Si", 0.0016, 0.5063, 0.9982], ["Si", 0.1654, 0.8375, 0.9992], ["Si", 0.9972, 0.0, 0.0081], ["Si", 0.1708, 0.3417, 0.9973], ["Si", 0.3365, 0.6768, 0.9972], ["Si", 0.3352, 0.167, 0.0105], ["Si", 0.5005, 0.5013, 0.9987], ["Si", 0.6634, 0.8329, 0.9976], ["Si", 0.5022, 0.0062, 0.998], ["Si", 0.6713, 0.3322, 0.999], ["Si", 0.8291, 0.6655, 0.999], ["Si", 0.8424, 0.1705, 0.9964], ["C", 0.1672, 0.6721, 0.0116], ["C", 0.3328, 0.9991, 0.013], ["C", 0.1669, 0.1702, 0.0115], ["C", 0.3351, 0.5044, 0.0108], ["C", 0.5024, 0.8395, 0.0113], ["C", 0.5025, 0.3348, 0.0126], ["C", 0.665, 0.6677, 0.0116], ["C", 0.8312, 0.0005, 0.012], ["C", 0.672, 0.1678, 0.0112], ["C", 0.8332, 0.5017, 0.0117], ["C", 0.9984, 0.8334, 0.0126], ["C", 0.0042, 0.3381, 0.011], ["Si", 0.1668, 0.667, 0.0481], ["Si", 0.3339, 0.998, 0.0499], ["Si", 0.1663, 0.1686, 0.0503], ["Si", 0.3334, 0.5022, 0.0478], ["Si", 0.5006, 0.8341, 0.048], ["Si", 0.5023, 0.3351, 0.0498], ["Si", 0.6655, 0.6669, 0.0483], ["Si", 0.831, 0.9997, 0.0492], ["Si", 0.6688, 0.1669, 0.0479], ["Si", 0.8335, 0.4997, 0.0484], ["Si", 0.9989, 0.8314, 0.0497], ["Si", 0.0008, 0.3354, 0.0478], ["C", 0.1667, 0.5, 0.0611], ["C", 0.3333, 0.8333, 0.0611], ["C", 0.1667, 1.0, 0.0611], ["C", 0.3333, 0.3333, 0.0611], ["C", 0.5, 0.6667, 0.0611], ["C", 0.5, 0.1667, 0.0611], ["C", 0.6667, 0.5, 0.0611], ["C", 0.8333, 0.8333, 0.0611], ["C", 0.6667, 1.0, 0.0611], ["C", 0.8333, 0.3333, 0.0611], ["C", 0.0, 0.6667, 0.0611], ["C", 0.0, 0.1667, 0.0611], ["Si", 0.1667, 0.5, 0.0979], ["Si", 0.3333, 0.8333, 0.0979], ["Si", 0.1667, 1.0, 0.0979], ["Si", 0.3333, 0.3333, 0.0979], ["Si", 0.5, 0.6667, 0.0979], ["Si", 0.5, 0.1667, 0.0979], ["Si", 0.6667, 0.5, 0.0979], ["Si", 0.8333, 0.8333, 0.0979], ["Si", 0.6667, 1.0, 0.0979], ["Si", 0.8333, 0.3333, 0.0979], ["Si", 0.0, 0.6667, 0.0979], ["Si", 0.0, 0.1667, 0.0979], ["C", 0.1667, 0.6667, 0.1102], ["C", 0.3333, 0.0, 0.1102], ["C", 0.1667, 0.1667, 0.1102], ["C", 0.3333, 0.5, 0.1102], ["C", 0.5, 0.8333, 0.1102], ["C", 0.5, 0.3333, 0.1102], ["C", 0.6667, 0.6667, 0.1102], ["C", 0.8333, 0.0, 0.1102], ["C", 0.6667, 0.1667, 0.1102], ["C", 0.8333, 0.5, 0.1102], ["C", 0.0, 0.8333, 0.1102], ["C", 0.0, 0.3333, 0.1102], ["Si", 0.1667, 0.6667, 0.1469], ["Si", 0.3333, 0.0, 0.1469], ["Si", 0.1667, 0.1667, 0.1469], ["Si", 0.3333, 0.5, 0.1469], ["Si", 0.5, 0.8333, 0.1469], ["Si", 0.5, 0.3333, 0.1469], ["Si", 0.6667, 0.6667, 0.1469], ["Si", 0.8333, 0.0, 0.1469], ["Si", 0.6667, 0.1667, 0.1469], ["Si", 0.8333, 0.5, 0.1469], ["Si", 0.0, 0.8333, 0.1469], ["Si", 0.0, 0.3333, 0.1469], ["C", 1.0, 0.5, 0.159], ["C", 0.1667, 0.8333, 0.159], ["C", 0.0, 0.0, 0.159], ["C", 0.1667, 0.3333, 0.159], ["C", 0.3333, 0.6667, 0.159], ["C", 0.3333, 0.1667, 0.159], ["C", 0.5, 0.5, 0.159], ["C", 0.6667, 0.8333, 0.159], ["C", 0.5, 1.0, 0.159], ["C", 0.6667, 0.3333, 0.159], ["C", 0.8333, 0.6667, 0.159], ["C", 0.8333, 0.1667, 0.159], ["Si", 1.0, 0.5, 0.1958], ["Si", 0.1667, 0.8333, 0.1958], ["Si", 0.0, 0.0, 0.1958], ["Si", 0.1667, 0.3333, 0.1958], ["Si", 0.3333, 0.6667, 0.1958], ["Si", 0.3333, 0.1667, 0.1958], ["Si", 0.5, 0.5, 0.1958], ["Si", 0.6667, 0.8333, 0.1958], ["Si", 0.5, 1.0, 0.1958], ["Si", 0.6667, 0.3333, 0.1958], ["Si", 0.8333, 0.6667, 0.1958], ["Si", 0.8333, 0.1667, 0.1958], ["C", 0.1667, 0.6667, 0.2081], ["C", 0.3333, 0.0, 0.2081], ["C", 0.1667, 0.1667, 0.2081], ["C", 0.3333, 0.5, 0.2081], ["C", 0.5, 0.8333, 0.2081], ["C", 0.5, 0.3333, 0.2081], ["C", 0.6667, 0.6667, 0.2081], ["C", 0.8333, 0.0, 0.2081], ["C", 0.6667, 0.1667, 0.2081], ["C", 0.8333, 0.5, 0.2081], ["C", 0.0, 0.8333, 0.2081], ["C", 0.0, 0.3333, 0.2081], ["H", 0.1667, 0.6667, 0.2289], ["H", 0.3333, 0.0, 0.2289], ["H", 0.1667, 0.1667, 0.2289], ["H", 0.3333, 0.5, 0.2289], ["H", 0.5, 0.8333, 0.2289], ["H", 0.5, 0.3333, 0.2289], ["H", 0.6667, 0.6667, 0.2289], ["H", 0.8333, 0.0, 0.2289], ["H", 0.6667, 0.1667, 0.2289], ["H", 0.8333, 0.5, 0.2289], ["H", 0.0, 0.8333, 0.2289], ["H", 0.0, 0.3333, 0.2289], ["O", 0.1761, 0.9085, 0.6177], ["Ba", 0.5115, 0.1133, 0.7631], ["Ba", 0.0903, 0.6319, 0.8781], ["Hf", 0.7591, 0.1619, 0.7097], ["Hf", 0.8121, 0.8572, 0.8763], ["O", 0.3378, 0.5609, 0.6164], ["Ba", 0.6587, 0.0468, 0.9329], ["O", 0.4349, 0.5445, 0.7219], ["O", 0.7231, 0.7132, 0.7587], ["Ba", 0.2253, 0.7117, 0.7801], ["N", 0.1768, 0.5065, 0.8301], ["Hf", 0.1815, 0.6946, 0.9449], ["O", 0.3022, 0.0173, 0.7994], ["O", 0.0793, 0.2222, 0.7912], ["Ba", 0.4805, 0.8162, 0.7101], ["O", 0.1777, 0.3313, 0.9657], ["O", 0.1732, 0.8154, 0.9138], ["Hf", 0.3572, 0.0137, 0.5922], ["Ba", 0.8765, 0.5816, 0.6709], ["N", 0.3407, 0.8758, 0.7419], ["Ba", 0.9502, 0.8619, 0.5923], ["O", 0.1297, 0.3346, 0.5643], ["Ba", 0.0022, 0.2565, 0.8781], ["Hf", 0.7722, 0.9224, 0.6503], ["O", 0.6402, 0.7703, 0.6234], ["O", 0.8474, 0.6994, 0.861], ["O", 0.6737, 0.8398, 0.9664], ["O", 0.4626, 0.4906, 0.8387], ["Ba", 0.1274, 0.3373, 0.7427], ["Ba", 0.1391, 0.0271, 0.6589], ["O", 0.8422, 0.6359, 0.5645], ["O", 0.727, 0.7616, 0.9094], ["O", 0.9414, 0.0651, 0.6295], ["O", 0.4947, 0.362, 0.7613], ["O", 0.4421, 0.2014, 0.6122], ["O", 0.1578, 0.8543, 0.9681], ["N", 0.167, 0.5318, 0.9194], ["O", 0.4832, 0.0256, 0.9676], ["N", 0.9539, 0.3359, 0.7098], ["O", 0.7701, 0.8997, 0.837], ["Ba", 0.4883, 0.5457, 0.6582], ["Ba", 0.7029, 0.9065, 0.787], ["O", 0.8698, 0.3026, 0.9149], ["Ba", 0.2723, 0.0429, 0.8899], ["O", 0.4664, 0.9482, 0.6161], ["Ba", 0.9912, 0.8675, 0.8252], ["Ba", 0.8422, 0.4852, 0.7432], ["Hf", 0.5198, 0.5572, 0.7569], ["O", 0.0134, 0.0133, 0.8818], ["Hf", 0.0157, 0.3478, 0.8083], ["Ba", 0.667, 0.4124, 0.5938], ["N", 0.3008, 0.9003, 0.6827], ["Ba", 0.7707, 0.4941, 0.9326], ["Ba", 0.3306, 0.2797, 0.8045], ["N", 0.503, 0.5078, 0.5713], ["Ba", 0.4174, 0.292, 0.7057], ["N", 0.3425, 0.6974, 0.965], ["Ba", 0.3994, 0.2157, 0.9517], ["Ba", 0.4536, 0.6027, 0.9318], ["O", 0.1756, 0.8376, 0.5667], ["Ba", 0.5283, 0.1341, 0.6552], ["Hf", 0.5042, 0.6777, 0.5897], ["Ba", 0.0934, 0.5473, 0.5876], ["O", 0.7204, 0.0243, 0.7396], ["Hf", 0.6746, 0.0384, 0.8466], ["N", 0.8347, 0.3355, 0.5545], ["O", 0.1714, 0.0569, 0.7181], ["O", 0.8368, 0.6775, 0.968], ["N", 0.8672, 0.1673, 0.9643], ["N", 0.5202, 0.113, 0.8514], ["Ba", 0.8801, 0.8906, 0.7199], ["O", 0.9912, 0.5093, 0.6332], ["O", 0.5008, 0.4785, 0.9678], ["Hf", 0.2016, 0.8849, 0.7164], ["O", 0.7388, 0.0142, 0.8813], ["O", 0.0007, 0.4488, 0.7761], ["N", 0.6777, 0.8449, 0.5686], ["O", 0.6152, 0.4124, 0.6639], ["Hf", 0.0183, 0.362, 0.9442], ["Ba", 0.2597, 0.7462, 0.6413], ["N", 0.5173, 0.0578, 0.5648], ["N", 0.0049, 0.5165, 0.9649], ["O", 0.4955, 0.3124, 0.9087], ["O", 0.2597, 0.304, 0.6651], ["N", 0.4073, 0.592, 0.7845], ["N", 0.8509, 0.8247, 0.6712], ["O", 0.6299, 0.2405, 0.7182], ["O", 0.2907, 0.1381, 0.5659], ["O", 0.6581, 0.3273, 0.9679], ["Ba", 0.9159, 0.9071, 0.945], ["O", 0.1886, 0.8636, 0.8508], ["Hf", 0.3938, 0.6163, 0.8239], ["Ba", 0.615, 0.4128, 0.8647], ["Ba", 0.7168, 0.0668, 0.5933], ["N", 0.4818, 0.8505, 0.8232], ["O", 0.3481, 0.6785, 0.5658], ["Hf", 0.3692, 0.9564, 0.8305], ["Ba", 0.2595, 0.2937, 0.6019], ["Ba", 0.0277, 0.3158, 0.6596], ["N", 0.8419, 0.2168, 0.8308], ["O", 0.997, 0.7166, 0.7194], ["N", 0.7213, 0.0478, 0.6752]]}, "structure_after_r2scan": {"lattice_angstrom": [[9.228, 5.328, 0.0], [-9.228, 5.328, 0.0], [0.0, 0.0, 51.432]], "sites_fractional": [["Si", 0.9763, 0.478, 0.5298], ["Si", 0.1699, 0.8327, 0.5348], ["Si", 0.0005, 0.004, 0.5263], ["Si", 0.1616, 0.3356, 0.5335], ["Si", 0.3367, 0.6681, 0.5344], ["Si", 0.3291, 0.1581, 0.5354], ["Si", 0.5005, 0.4995, 0.5373], ["Si", 0.6662, 0.834, 0.5362], ["Si", 0.5024, 0.0097, 0.5342], ["Si", 0.6843, 0.3278, 0.5304], ["Si", 0.8287, 0.6579, 0.5338], ["Si", 0.8343, 0.1913, 0.5308], ["C", 0.1595, 0.6587, 0.5234], ["C", 0.3303, 0.9971, 0.5207], ["C", 0.1693, 0.1704, 0.5211], ["C", 0.3345, 0.4992, 0.5222], ["C", 0.5005, 0.8364, 0.522], ["C", 0.5039, 0.33, 0.5249], ["C", 0.666, 0.6663, 0.5223], ["C", 0.833, 0.0082, 0.5233], ["C", 0.6631, 0.1604, 0.5171], ["C", 0.8301, 0.5031, 0.5174], ["C", 0.9988, 0.8327, 0.5226], ["C", 0.0049, 0.3337, 0.5173], ["Si", 0.1655, 0.6646, 0.4849], ["Si", 0.3331, 0.9992, 0.4845], ["Si", 0.1681, 0.1681, 0.4836], ["Si", 0.3343, 0.5004, 0.485], ["Si", 0.4999, 0.8335, 0.4851], ["Si", 0.5017, 0.3328, 0.4853], ["Si", 0.6651, 0.6656, 0.4852], ["Si", 0.8322, 0.0018, 0.4839], ["Si", 0.6654, 0.1651, 0.4823], ["Si", 0.8322, 0.5006, 0.4823], ["Si", 0.9999, 0.8327, 0.4839], ["Si", 0.0013, 0.3338, 0.4822], ["C", 0.1667, 0.5, 0.4717], ["C", 0.3333, 0.8333, 0.4717], ["C", 0.1667, 1.0, 0.4717], ["C", 0.3333, 0.3333, 0.4717], ["C", 0.5, 0.6667, 0.4717], ["C", 0.5, 0.1667, 0.4717], ["C", 0.6667, 0.5, 0.4717], ["C", 0.8333, 0.8333, 0.4717], ["C", 0.6667, 1.0, 0.4717], ["C", 0.8333, 0.3333, 0.4717], ["C", 0.0, 0.6667, 0.4717], ["C", 0.0, 0.1667, 0.4717], ["Si", 0.1667, 0.5, 0.4349], ["Si", 0.3333, 0.8333, 0.4349], ["Si", 0.1667, 1.0, 0.4349], ["Si", 0.3333, 0.3333, 0.4349], ["Si", 0.5, 0.6667, 0.4349], ["Si", 0.5, 0.1667, 0.4349], ["Si", 0.6667, 0.5, 0.4349], ["Si", 0.8333, 0.8333, 0.4349], ["Si", 0.6667, 1.0, 0.4349], ["Si", 0.8333, 0.3333, 0.4349], ["Si", 0.0, 0.6667, 0.4349], ["Si", 0.0, 0.1667, 0.4349], ["C", 0.1667, 0.6667, 0.4226], ["C", 0.3333, 0.0, 0.4226], ["C", 0.1667, 0.1667, 0.4226], ["C", 0.3333, 0.5, 0.4226], ["C", 0.5, 0.8333, 0.4226], ["C", 0.5, 0.3333, 0.4226], ["C", 0.6667, 0.6667, 0.4226], ["C", 0.8333, 0.0, 0.4226], ["C", 0.6667, 0.1667, 0.4226], ["C", 0.8333, 0.5, 0.4226], ["C", 0.0, 0.8333, 0.4226], ["C", 0.0, 0.3333, 0.4226], ["Si", 0.1667, 0.6667, 0.3859], ["Si", 0.3333, 0.0, 0.3859], ["Si", 0.1667, 0.1667, 0.3859], ["Si", 0.3333, 0.5, 0.3859], ["Si", 0.5, 0.8333, 0.3859], ["Si", 0.5, 0.3333, 0.3859], ["Si", 0.6667, 0.6667, 0.3859], ["Si", 0.8333, 0.0, 0.3859], ["Si", 0.6667, 0.1667, 0.3859], ["Si", 0.8333, 0.5, 0.3859], ["Si", 0.0, 0.8333, 0.3859], ["Si", 0.0, 0.3333, 0.3859], ["C", 1.0, 0.5, 0.3738], ["C", 0.1667, 0.8333, 0.3738], ["C", 0.0, 0.0, 0.3738], ["C", 0.1667, 0.3333, 0.3738], ["C", 0.3333, 0.6667, 0.3738], ["C", 0.3333, 0.1667, 0.3738], ["C", 0.5, 0.5, 0.3738], ["C", 0.6667, 0.8333, 0.3738], ["C", 0.5, 1.0, 0.3738], ["C", 0.6667, 0.3333, 0.3738], ["C", 0.8333, 0.6667, 0.3738], ["C", 0.8333, 0.1667, 0.3738], ["Si", 1.0, 0.5, 0.337], ["Si", 0.1667, 0.8333, 0.337], ["Si", 0.0, 0.0, 0.337], ["Si", 0.1667, 0.3333, 0.337], ["Si", 0.3333, 0.6667, 0.337], ["Si", 0.3333, 0.1667, 0.337], ["Si", 0.5, 0.5, 0.337], ["Si", 0.6667, 0.8333, 0.337], ["Si", 0.5, 1.0, 0.337], ["Si", 0.6667, 0.3333, 0.337], ["Si", 0.8333, 0.6667, 0.337], ["Si", 0.8333, 0.1667, 0.337], ["C", 0.1667, 0.6667, 0.3247], ["C", 0.3333, 0.0, 0.3247], ["C", 0.1667, 0.1667, 0.3247], ["C", 0.3333, 0.5, 0.3247], ["C", 0.5, 0.8333, 0.3247], ["C", 0.5, 0.3333, 0.3247], ["C", 0.6667, 0.6667, 0.3247], ["C", 0.8333, 0.0, 0.3247], ["C", 0.6667, 0.1667, 0.3247], ["C", 0.8333, 0.5, 0.3247], ["C", 0.0, 0.8333, 0.3247], ["C", 0.0, 0.3333, 0.3247], ["H", 0.1667, 0.6667, 0.3039], ["H", 0.3333, 0.0, 0.3039], ["H", 0.1667, 0.1667, 0.3039], ["H", 0.3333, 0.5, 0.3039], ["H", 0.5, 0.8333, 0.3039], ["H", 0.5, 0.3333, 0.3039], ["H", 0.6667, 0.6667, 0.3039], ["H", 0.8333, 0.0, 0.3039], ["H", 0.6667, 0.1667, 0.3039], ["H", 0.8333, 0.5, 0.3039], ["H", 0.0, 0.8333, 0.3039], ["H", 0.0, 0.3333, 0.3039], ["Si", 0.9998, 0.5018, 0.9983], ["Si", 0.1653, 0.8361, 0.9993], ["Si", 0.9972, 0.9989, 0.0084], ["Si", 0.1694, 0.3392, 0.9978], ["Si", 0.3376, 0.6768, 0.9973], ["Si", 0.3351, 0.1657, 0.0097], ["Si", 0.499, 0.4985, 0.9988], ["Si", 0.6641, 0.8315, 0.9977], ["Si", 0.5024, 0.0048, 0.9984], ["Si", 0.6699, 0.3309, 0.999], ["Si", 0.8283, 0.6629, 0.9994], ["Si", 0.8398, 0.1688, 0.9968], ["C", 0.1662, 0.67, 0.0114], ["C", 0.3326, 0.9981, 0.013], ["C", 0.167, 0.1692, 0.0121], ["C", 0.3344, 0.5029, 0.0108], ["C", 0.5032, 0.8385, 0.0115], ["C", 0.502, 0.3334, 0.0128], ["C", 0.6643, 0.6656, 0.0116], ["C", 0.8314, 0.9995, 0.012], ["C", 0.6712, 0.1669, 0.0115], ["C", 0.8329, 0.4997, 0.0118], ["C", 0.998, 0.8322, 0.0126], ["C", 0.0031, 0.3357, 0.0113], ["Si", 0.1665, 0.6667, 0.048], ["Si", 0.334, 0.9982, 0.0498], ["Si", 0.1663, 0.1682, 0.0505], ["Si", 0.3332, 0.502, 0.0478], ["Si", 0.501, 0.8341, 0.0479], ["Si", 0.5019, 0.3343, 0.0497], ["Si", 0.6649, 0.6662, 0.0482], ["Si", 0.8311, 0.9992, 0.0492], ["Si", 0.6688, 0.1669, 0.0479], ["Si", 0.8332, 0.4991, 0.0483], ["Si", 0.9987, 0.8313, 0.0497], ["Si", 0.0007, 0.3351, 0.0479], ["C", 0.1667, 0.5, 0.0611], ["C", 0.3333, 0.8333, 0.0611], ["C", 0.1667, 1.0, 0.0611], ["C", 0.3333, 0.3333, 0.0611], ["C", 0.5, 0.6667, 0.0611], ["C", 0.5, 0.1667, 0.0611], ["C", 0.6667, 0.5, 0.0611], ["C", 0.8333, 0.8333, 0.0611], ["C", 0.6667, 1.0, 0.0611], ["C", 0.8333, 0.3333, 0.0611], ["C", 0.0, 0.6667, 0.0611], ["C", 0.0, 0.1667, 0.0611], ["Si", 0.1667, 0.5, 0.0979], ["Si", 0.3333, 0.8333, 0.0979], ["Si", 0.1667, 1.0, 0.0979], ["Si", 0.3333, 0.3333, 0.0979], ["Si", 0.5, 0.6667, 0.0979], ["Si", 0.5, 0.1667, 0.0979], ["Si", 0.6667, 0.5, 0.0979], ["Si", 0.8333, 0.8333, 0.0979], ["Si", 0.6667, 1.0, 0.0979], ["Si", 0.8333, 0.3333, 0.0979], ["Si", 0.0, 0.6667, 0.0979], ["Si", 0.0, 0.1667, 0.0979], ["C", 0.1667, 0.6667, 0.1102], ["C", 0.3333, 0.0, 0.1102], ["C", 0.1667, 0.1667, 0.1102], ["C", 0.3333, 0.5, 0.1102], ["C", 0.5, 0.8333, 0.1102], ["C", 0.5, 0.3333, 0.1102], ["C", 0.6667, 0.6667, 0.1102], ["C", 0.8333, 0.0, 0.1102], ["C", 0.6667, 0.1667, 0.1102], ["C", 0.8333, 0.5, 0.1102], ["C", 0.0, 0.8333, 0.1102], ["C", 0.0, 0.3333, 0.1102], ["Si", 0.1667, 0.6667, 0.1469], ["Si", 0.3333, 0.0, 0.1469], ["Si", 0.1667, 0.1667, 0.1469], ["Si", 0.3333, 0.5, 0.1469], ["Si", 0.5, 0.8333, 0.1469], ["Si", 0.5, 0.3333, 0.1469], ["Si", 0.6667, 0.6667, 0.1469], ["Si", 0.8333, 0.0, 0.1469], ["Si", 0.6667, 0.1667, 0.1469], ["Si", 0.8333, 0.5, 0.1469], ["Si", 0.0, 0.8333, 0.1469], ["Si", 0.0, 0.3333, 0.1469], ["C", 1.0, 0.5, 0.159], ["C", 0.1667, 0.8333, 0.159], ["C", 0.0, 0.0, 0.159], ["C", 0.1667, 0.3333, 0.159], ["C", 0.3333, 0.6667, 0.159], ["C", 0.3333, 0.1667, 0.159], ["C", 0.5, 0.5, 0.159], ["C", 0.6667, 0.8333, 0.159], ["C", 0.5, 1.0, 0.159], ["C", 0.6667, 0.3333, 0.159], ["C", 0.8333, 0.6667, 0.159], ["C", 0.8333, 0.1667, 0.159], ["Si", 1.0, 0.5, 0.1958], ["Si", 0.1667, 0.8333, 0.1958], ["Si", 0.0, 0.0, 0.1958], ["Si", 0.1667, 0.3333, 0.1958], ["Si", 0.3333, 0.6667, 0.1958], ["Si", 0.3333, 0.1667, 0.1958], ["Si", 0.5, 0.5, 0.1958], ["Si", 0.6667, 0.8333, 0.1958], ["Si", 0.5, 1.0, 0.1958], ["Si", 0.6667, 0.3333, 0.1958], ["Si", 0.8333, 0.6667, 0.1958], ["Si", 0.8333, 0.1667, 0.1958], ["C", 0.1667, 0.6667, 0.2081], ["C", 0.3333, 0.0, 0.2081], ["C", 0.1667, 0.1667, 0.2081], ["C", 0.3333, 0.5, 0.2081], ["C", 0.5, 0.8333, 0.2081], ["C", 0.5, 0.3333, 0.2081], ["C", 0.6667, 0.6667, 0.2081], ["C", 0.8333, 0.0, 0.2081], ["C", 0.6667, 0.1667, 0.2081], ["C", 0.8333, 0.5, 0.2081], ["C", 0.0, 0.8333, 0.2081], ["C", 0.0, 0.3333, 0.2081], ["H", 0.1667, 0.6667, 0.2289], ["H", 0.3333, 0.0, 0.2289], ["H", 0.1667, 0.1667, 0.2289], ["H", 0.3333, 0.5, 0.2289], ["H", 0.5, 0.8333, 0.2289], ["H", 0.5, 0.3333, 0.2289], ["H", 0.6667, 0.6667, 0.2289], ["H", 0.8333, 0.0, 0.2289], ["H", 0.6667, 0.1667, 0.2289], ["H", 0.8333, 0.5, 0.2289], ["H", 0.0, 0.8333, 0.2289], ["H", 0.0, 0.3333, 0.2289], ["O", 0.1719, 0.8816, 0.6179], ["Ba", 0.5177, 0.076, 0.7653], ["Ba", 0.0635, 0.5734, 0.881], ["Hf", 0.7599, 0.1238, 0.7109], ["Hf", 0.8084, 0.8089, 0.8789], ["O", 0.3425, 0.5503, 0.617], ["Ba", 0.6556, 0.0391, 0.9334], ["O", 0.4837, 0.5373, 0.7252], ["O", 0.7318, 0.6757, 0.769], ["Ba", 0.2271, 0.667, 0.7791], ["N", 0.155, 0.4179, 0.833], ["Hf", 0.1731, 0.6803, 0.9459], ["O", 0.307, 0.966, 0.7999], ["O", 0.0343, 0.1541, 0.7883], ["Ba", 0.4763, 0.7837, 0.7099], ["O", 0.1713, 0.3208, 0.9662], ["O", 0.1227, 0.7704, 0.9149], ["Hf", 0.3522, 0.0005, 0.5927], ["Ba", 0.8875, 0.5704, 0.6702], ["N", 0.3406, 0.844, 0.742], ["Ba", 0.9509, 0.8535, 0.5919], ["O", 0.125, 0.3285, 0.5643], ["Ba", 0.9887, 0.2044, 0.8763], ["Hf", 0.7782, 0.904, 0.6504], ["O", 0.6451, 0.7575, 0.6233], ["O", 0.8323, 0.6394, 0.8649], ["O", 0.6769, 0.8379, 0.9664], ["O", 0.4513, 0.4206, 0.8354], ["Ba", 0.127, 0.2638, 0.7415], ["Ba", 0.1488, 0.0132, 0.659], ["O", 0.8404, 0.6288, 0.5646], ["O", 0.7318, 0.7214, 0.9126], ["O", 0.9471, 0.0529, 0.6303], ["O", 0.4934, 0.3213, 0.763], ["O", 0.4271, 0.1822, 0.6145], ["O", 0.1577, 0.8527, 0.9681], ["N", 0.1729, 0.5249, 0.9212], ["O", 0.485, 0.025, 0.968], ["N", 0.9553, 0.2974, 0.7122], ["O", 0.7701, 0.8464, 0.8389], ["Ba", 0.4969, 0.5204, 0.6575], ["Ba", 0.7578, 0.9148, 0.7885], ["O", 0.8806, 0.2879, 0.9119], ["Ba", 0.2569, 0.9914, 0.8903], ["O", 0.4659, 0.9335, 0.6149], ["Ba", 0.9461, 0.7603, 0.8245], ["Ba", 0.8513, 0.4468, 0.742], ["Hf", 0.5277, 0.5214, 0.762], ["O", 0.0022, 0.9711, 0.8867], ["Hf", 0.9916, 0.2917, 0.8081], ["Ba", 0.6425, 0.3804, 0.5893], ["N", 0.2999, 0.8916, 0.6835], ["Ba", 0.77, 0.498, 0.9323], ["Ba", 0.2974, 0.2106, 0.8027], ["N", 0.4974, 0.5, 0.5711], ["Ba", 0.436, 0.2741, 0.7081], ["N", 0.3454, 0.7008, 0.9653], ["Ba", 0.3978, 0.2056, 0.9513], ["Ba", 0.4572, 0.6068, 0.9336], ["O", 0.1772, 0.8353, 0.5665], ["Ba", 0.5353, 0.1178, 0.6562], ["Hf", 0.5033, 0.6698, 0.5899], ["Ba", 0.0903, 0.546, 0.5881], ["O", 0.7245, 0.9827, 0.7398], ["Hf", 0.6525, 0.9668, 0.8474], ["N", 0.8343, 0.3341, 0.5537], ["O", 0.1645, 0.033, 0.7231], ["O", 0.8377, 0.6729, 0.9684], ["N", 0.861, 0.1659, 0.9646], ["N", 0.5003, 0.0397, 0.8541], ["Ba", 0.8626, 0.8353, 0.7207], ["O", 0.0091, 0.4952, 0.6349], ["O", 0.4962, 0.4713, 0.968], ["Hf", 0.2025, 0.8652, 0.7179], ["O", 0.7226, 0.9557, 0.8824], ["O", 0.9799, 0.4193, 0.7808], ["N", 0.6773, 0.8398, 0.5689], ["O", 0.6239, 0.39, 0.6684], ["Hf", 0.017, 0.3495, 0.9437], ["Ba", 0.2707, 0.7332, 0.6419], ["N", 0.5219, 0.0654, 0.5654], ["N", 0.0011, 0.5048, 0.9647], ["O", 0.4802, 0.2608, 0.907], ["O", 0.2673, 0.2934, 0.6695], ["N", 0.3672, 0.5119, 0.7846], ["N", 0.8585, 0.8055, 0.6709], ["O", 0.6328, 0.2018, 0.7204], ["O", 0.2903, 0.134, 0.5664], ["O", 0.656, 0.3262, 0.9679], ["Ba", 0.9257, 0.8992, 0.9449], ["O", 0.1637, 0.8028, 0.8505], ["Hf", 0.3711, 0.5427, 0.824], ["Ba", 0.6015, 0.3419, 0.8645], ["Ba", 0.7166, 0.0573, 0.594], ["N", 0.4587, 0.7775, 0.8261], ["O", 0.3468, 0.6736, 0.5663], ["Hf", 0.35, 0.8905, 0.832], ["Ba", 0.2508, 0.2858, 0.6016], ["Ba", 0.0345, 0.2982, 0.6611], ["N", 0.8117, 0.1457, 0.8283], ["O", 0.002, 0.6891, 0.7194], ["N", 0.7164, 0.0171, 0.6756]]}, "definitions": "The barrier for holes is the channel's valence edge less the insulator's, and that for electrons is the insulator's conduction edge less the channel's. By our own rule, the glass's valence edge passes over one filled level for every 20 anions, which in oxides usually puts it 0.2 to 0.7 eV under the highest, and with nitrogen can put it further. Its conduction edge passes over up to as many empty levels that are spread over fewer than ten atoms.", "run_times": ["r²SCAN and HSE06 on the channel's crystal (8 atoms): 8 s on 16 vCPUs (Intel Xeon).", "melt, quench and vibrations of the glass with PET-MAD, 6 runs (92 atoms): 1,014 to 1,491 s each on 4 vCPUs (AMD EPYC, Intel Xeon).", "r²SCAN relaxation of the glass in the DFT code, 6 runs (92 atoms): 369 to 1,462 s each on 16 vCPUs (Intel Xeon).", "levels of the glass in the DFT code, once with HSE06 and twice with dielectric-dependent PBE0, 6 runs (92 atoms): 585 to 934 s each on 16 vCPUs (Intel Xeon).", "melt and quench of the insulator on the channel with PET-MAD, 10 runs (270 atoms): 1,152 to 1,790 s each on 16 vCPUs (AMD EPYC, Intel Xeon).", "r²SCAN relaxation of the stack in the DFT code, 10 runs (366 atoms): 453 to 1,149 s each on 16 vCPUs (Intel Xeon)."]}